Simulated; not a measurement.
{"formula": "La5YTe6", "space_group": "C2/m", "property": "orbital make-up of the electronic states", "method": {"name": "r²SCAN+rVV10, with Löwdin's projections of the states", "program": "our DFT code", "known_error": "In our tests on 61 crystals, our DFT code and VASP agreed within 0.05 eV on a centre and 1 point on a share nine times in ten, but another choice of orbitals often changes a share by 10 to 60% of itself, and typically moves a centre by 0.1 eV, or by 0.3 for an early metal's d and 0.7 for a metal's p."}, "notes": ["Our DFT code projects the states on free atoms' orbitals, made orthogonal by Löwdin's method, and our own script averages over energy, so counts and shares are approximate.", "A shell's centre is the mean energy of the middle 80% of its filled states, over all its element's atoms, and its marks are the means around their 10% and 90% points. Its count includes its share of the bonds, so a formally empty shell has one too.", "Energies are from the Fermi level, and states are counted down to −12 eV, or −17 for La 5d, Y 4d, Te 5s and Te 5p. A shell may have gaps between its marks, so its centre is a mean and needn't be a level. Weight in a distant band can pull a mark far out, and the centre too.", "Densities of states are of both spins, and are converged to about 5%, except beside narrow peaks and in dips. Those at the Fermi level are averaged over about 0.1 eV, so beside a steep edge they take in its tail.", "The rest of the states lies in shells that aren't named, such as most elements' outer s, or in no orbital, as between the atoms. Most metals' empty p shells aren't projected on, so their neighbours' counts and shares take in part of that weight.", "The d shells of La and Y are wide enough to take in part of the neighbours' states, so their weight in the filled states and at the Fermi level can be too high.", "The f shell of La is empty in the free atom, so its count is mixed in from other states, and its weight in the filled states and at the Fermi level depends much on the projection.", "These states are calculated without spin–orbit coupling, which would split Te 5p."], "values": {"filled_shells": {"La 5d": {"electrons_per_atom": 2.2, "centre_eV": null, "lower_mark_eV": null, "upper_mark_eV": -0.3}, "La 4f": {"electrons_per_atom": 0.2, "centre_eV": -1.93, "lower_mark_eV": -4.2, "upper_mark_eV": -0.1}, "Y 4d": {"electrons_per_atom": 2.1, "centre_eV": null, "lower_mark_eV": null, "upper_mark_eV": -0.3}, "Te 5s": {"electrons_per_atom": 1.6, "centre_eV": -12.37, "lower_mark_eV": -12.6, "upper_mark_eV": -12.1}, "Te 5p": {"electrons_per_atom": 4.4, "centre_eV": -4.12, "lower_mark_eV": -5.1, "upper_mark_eV": -3.3}}, "states_at_the_fermi_level_per_eV_per_atom": 0.66, "mean_states_per_eV_per_atom_in_ranges_from_the_fermi_level": {"−1.5 to 0 eV": 0.33, "−0.3 to 0 eV": 0.56, "0 to 0.3 eV": 0.76, "0 to 1.5 eV": 2.59}, "shares_at_the_fermi_level_percent": {"La 5d": 61, "La 4f": 15, "Y 4d": 11, "Te 5p": 6, "the rest": 7}, "states_at_the_fermi_level_per_eV_per_atom_of_its_element": {"La 5d": 0.97, "La 4f": 0.24, "Y 4d": 0.88, "Te 5s": 0.005, "Te 5p": 0.074}}, "structure": {"cell": {"a": 7.845, "b": 13.577, "c": 7.859, "beta": 109.4}, "sites": [["La", "2a", 0, 0, 0], ["La", "4g", 0, 0.3272, 0], ["La", "4h", 0, 0.1658, 0.5], ["Y", "2d", 0, 0.5, 0.5], ["Te", "4i", 0.2607, 0, 0.7484], ["Te", "8j", 0.2415, 0.3385, 0.7418]], "relaxed_in": "r²SCAN+rVV10", "starting_structure": "a calculated one from the Alexandria database"}, "ground_state": {"method": "r²SCAN+rVV10", "program": "our DFT code", "energy_above_hull_meV_per_atom": 9, "magnetic_order": "none"}, "notes_on_the_results": {"notes": ["Part of La 5d lies far down, among the s bands, which pull its lower mark down to −8.5 eV, and can pull its centre too, which comes out at −3.05 eV, so neither is given as a value.", "Part of Y 4d lies far down, among the s bands, which pull its lower mark down to −8.5 eV, and can pull its centre too, which comes out at −3.20 eV, so neither is given as a value.", "Within 1.5 eV of the Fermi level the density of states, per eV and atom and averaged over about 0.1 eV, is highest (10.29) at the upper end of that range. Within 1.5 eV of the Fermi level it is lowest (0.082) at the lower end of that range."]}, "run_times": {"this_property": ["Our DFT code, r²SCAN+rVV10 single point with density of states (12 atoms, 180 k-points, 900-point k-mesh for the density of states): 74 s on 16 vCPUs (AMD EPYC)."]}}